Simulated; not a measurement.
{"property": "binding of a point defect to a dislocation", "host": "AlN", "host_structure": "wurtzite", "dislocation": "threading edge (a-type) dislocation", "burgers_vector": "1/3⟨11-20⟩, 3.11 Å long", "line": "[0001]", "glide_plane": "{1-100}", "form": "4 ring (rings as seen along the line)", "defect": "Ge in place of Al", "series": ["Substitutes for Al, and its vacancy, at the threading edge (a-type) dislocation (4 ring) in AlN, by defect", "Ge in place of Al at the dislocations of AlN, by dislocation"], "definition": "The defect's energy in the perfect crystal less that at its best place found at the core, each over the same cell without it, so that a positive value means attraction. The defect is defined by the atoms added and removed, and may take any shape. The main value has the Fermi level at the middle of each method's own gap, and on each side the charge that HSE06 makes stable there, among those found. The cores' own bands keep their filling.", "cell": "A periodic cell of 680 atoms, 10.0 Å long along the line, has two straight dislocations of opposite sign. Each lies 18 Å from the nearest other, and the cell was strained to cancel its mean stress, except along the line. One dislocation takes the defect.", "method": "Plane-wave PAW DFT in our DFT code, at 0 K, with no vibrations or spin–orbit coupling. Every run has a cutoff of 330 eV (the middle of its fade, and below the program's default for many elements) and Gaussian smearing of 0.01 eV. r²SCAN relaxed the structures, at its own lattice. The values in HSE06 and a dielectric-dependent r²SCAN hybrid (23.6% exact exchange, which is 1/ε∞ in r²SCAN) are single points on those. Each supercell's energy follows our DFT code's search for lower electronic states, magnetic ones included. The reference is a perfect supercell of 672 atoms with the same length along the line. Forces are under 0.02 eV/Å, at the k-point (¼, ¼, ¼). Charged cells have Kumagai and Oba's correction, with r²SCAN's static permittivity (a mean of 8.2), and the two cells are aligned by the potential at the atoms farthest from the cores. A charge counts only where our own test finds its carriers bound to the defect, and not spread through the cell or along a core. A carrier that only a hybrid's own relaxation would trap is missed.", "search": "At the core the learned potential PET-MAD made 63 relaxations, from unlike sites and from random leaps. At each charge of the main search another learned potential relaxed 42 starts. DFT relaxed 32 structures: the lowest of those and some sites picked for their strain or bonding, and at other charges its own lowest and some with a bond opened. The perfect crystal was searched likewise, with 12 in DFT.", "known_errors": "This kind of calculation missed its small check against measurements. In Si, r²SCAN binds neutral O 44% and neutral B 90% more strongly than measured, and neutral Au 53% more weakly, though measurements average over sites. A weaker check of sites, mostly against images of nitride alloys, passed with 9 of 10: in eight cases in GaN, AlN and diamond (four from one experiment) r²SCAN puts the solute on the observed side of the core, as its size alone would, and in GaN it picks the dislocation that gathers more Al, but not the one that gathers more Mg. Binding energies in other hosts, and the charge levels, are unchecked. In 15 repeats, a cell with 1.8 times the atoms changed r²SCAN's binding by 0.025 eV (3%) on average, and by up to 0.08 eV (20%) for a charged dopant in GaAs. In 5, a longer line changed it by 0.016 eV (1%) on average. In 29 random cases, two searches from different seeds, one twice as wide and neither with exchanges of atoms, gave main values within 0.05 eV in 25. For a vacancy and an interstitial in SiC they differed by 0.6 and 0.7 eV (19 and 66%). In 6 cases the energy at some charge differed by over 0.1 eV, so the other charges and the levels are less sure. On 67 bindings in 14 semiconductors, r²SCAN in VASP differed by 0.024 eV (2%) on average, and at most by 0.18 eV (43%), for Cu in InP. That leaves out five in which VASP ended in another spin state, and those in which it gave no value. In 58 tests of r²SCAN, PBEsol and RPBE on small cells, these settings gave forces within 0.5% of those at 600 eV with the default cores.", "doubts": ["Some of these results are doubtful; see the notes after them."], "charge": {"at_the_core": -1, "in_the_perfect_crystal": 1}, "binding_energy_eV": {"r²SCAN": 1.32, "HSE06": 0.77, "dielectric-dependent r²SCAN hybrid": 0.91}, "agreement": "All find attraction. They span 0.55 eV, or 55% of their mean size.", "by_charge": {"+2": {"r²SCAN at the core": "leaves holes in a band", "r²SCAN in the perfect crystal": "not calculated"}, "+1": {"r²SCAN at the core": "4 N at 1.82–1.85 Å, 0.0 μB", "r²SCAN in the perfect crystal": "4 N at 1.87–1.88 Å, 0.0 μB", "binding_eV": {"r²SCAN": 0.3, "HSE06": 0.29}}, "0": {"r²SCAN at the core": "3 N at 1.82–1.95 Å, 1.0 μB", "r²SCAN in the perfect crystal": "4 N at 1.98–2.01 Å, 1.0 μB", "binding_eV": {"r²SCAN": 3.01}}, "−1": {"r²SCAN at the core": "3 N at 1.87–2.06 Å, 0.0 μB", "r²SCAN in the perfect crystal": "3 N at 2.02 Å, 0.0 μB", "binding_eV": {"r²SCAN": 4.72, "HSE06": 4.7}}, "−2": {"r²SCAN at the core": "3 N at 1.86–2.07 Å, 1.0 μB, but not stable while the clean core is neutral, so the core itself may hold these carriers", "r²SCAN in the perfect crystal": "3 N at 2.04–2.53 Å, 1.0 μB, and metastable, as freeing carriers to a band gains 0.45 eV"}, "−3": {"r²SCAN at the core": "3 N at 1.90–1.95 Å, 0.0 μB, but not stable while the clean core is neutral, so the core itself may hold these carriers", "r²SCAN in the perfect crystal": "3 N at 2.11–2.54 Å, 0.0 μB, and metastable, as freeing carriers to a band gains 0.83 eV"}}, "charge_levels": {"about": "Transitions between the charges that count, in eV above the perfect crystal's valence edge, so with no shallow, hydrogen-like ones. HSE06 has only the charges that r²SCAN makes stable, or nearly so, in or near its gap, at the core or in the crystal. The core's are given only within the window in which the clean core stays neutral, as judged by the clean array's bands and by opening a bond to trap two carriers, with like trials of one. Here it's narrowed by a deeper trap, which separate runs found by relaxing a guest's charged form without the guest.", "r²SCAN": {"crystal's_gap": 4.91, "in_the_perfect_crystal": {"+1/−1": 4.15}, "window": [0.56, 3.09], "at_the_core": {"+1/0": 1.86, "0/−1": 2.03}, "binding_eV_with_the_Fermi_level_at_the_window's_ends": [0.3, 2.6]}, "HSE06": {"crystal's_gap": 5.59, "in_the_perfect_crystal": {"+1/−1": 4.76}, "window": [0.63, 3.72], "at_the_core": {"+1/0": 2.55, "0/−1": 2.56}, "binding_eV_with_the_Fermi_level_at_the_window's_ends": [0.29, 2.62]}}, "by_place": {"about": "r²SCAN's binding at each unlike place that it relaxed, with the charge +1 there and in the perfect crystal. It leaves out 1 where the defect didn't hold that charge or the other dislocation changed, which may be lower.", "columns": ["x from the core's middle (Å)", "y", "the clean site's volume (% over the crystal's)", "nearest atoms", "binding (eV)"], "rows": [[0.0, -2.5, -8.9, "4 N at 1.82–1.85 Å", 0.3], [2.8, -2.2, -6.6, "4 N at 1.80–1.87 Å", 0.24], [1.6, 3.2, 7.1, "4 N at 1.86–1.94 Å", 0.14], [13.2, -0.7, -1.1, "4 N at 1.86–1.88 Å", 0.01, "between the dislocations"], [-1.9, 1.5, 12.4, "4 N at 1.87–1.98 Å", -0.06], [-2.4, 1.7, 12.4, "3 N at 1.76–1.85 Å", -0.11], [0.0, 0.3, 8.5, "5 N at 1.98–2.16 Å", -0.43]]}, "structures_in_r²SCAN": {"about": "Of the main states. Atoms are given in Å from the guest, with z along the line, and at the core y normal to {1-100}. The crystal's nearest neighbours are 1.89 Å apart. A Löwdin charge depends on its basis, and suits only a comparison of the two places.", "clean_core": {"period_ang": 4.98, "in_4.98_ang_of_line": {"rings_of_3_4_5_or_7_atoms": {"4": 2}, "atoms_without_their_four_usual_neighbours": {"Al bonded to 5 N": 1, "N bonded to 5 Al": 1}}, "shortest_and_longest_bonds_ang": {"Al–N": [1.82, 2.23]}, "least_and_greatest_bond_angle_deg": [71, 149]}, "at_the_core": {"ang_from_the_core's_middle": 2.5, "side": "away from the extra half-plane (stretched)", "clean_site's_Voronoi_volume_percent_over_the_crystal's": 12.4, "clean_site's_neighbours": {"N": 4}, "electron's_potential_energy_at_the_clean_site_over_the_far_atoms'_eV": -0.94, "nearest_atoms": "3 N at 1.87–2.06 Å", "ang_off_its_site": 0.34, "host_atoms_that_moved_over_0.3_bonds": 3, "Lowdin_charge_e": 0.75, "moment_added_to_the_cell_muB": 0.0, "charge_correction_eV": 0.06, "atoms": ["Ge 0.00 0.00 0.00", "N -0.18 0.30 1.84", "N -1.84 -0.54 -0.66", "N 0.27 1.95 -0.62", "Al 1.00 -2.37 -0.10", "Al -1.72 -0.52 2.40", "Al -2.00 -2.33 -0.07", "Al 0.23 1.98 2.39", "Al -1.71 -0.53 -2.56", "N 2.82 -1.23 -0.70", "Al 0.25 1.92 -2.54", "Al -1.36 2.91 -0.05", "N -0.15 0.27 -3.20", "N 1.02 -2.47 1.83", "Al -3.27 0.45 -0.05", "Al 2.03 2.66 -0.06"]}, "in_the_perfect_crystal": {"nearest_atoms": "4 N at 1.87–1.88 Å", "ang_off_its_site": 0.01, "host_atoms_that_moved_over_0.3_bonds": 0, "Lowdin_charge_e": 1.27, "moment_added_to_the_cell_muB": 0.0, "charge_correction_eV": 0.06, "atoms": ["Ge 0.00 0.00 0.00", "N 1.54 -0.89 -0.59", "N 0.00 1.77 -0.60", "N -1.54 -0.89 -0.60", "N 0.00 0.00 1.88", "N 0.00 0.00 -3.08", "Al 1.58 -0.91 2.50", "Al 0.00 1.82 2.50", "Al -1.58 -0.91 2.50", "Al 1.56 -0.90 -2.53", "Al 0.00 1.80 -2.53", "Al -1.56 -0.90 -2.53", "Al 3.13 0.01 0.00", "Al 1.58 2.71 0.00", "Al -1.58 2.71 0.00", "Al 1.55 -2.72 0.00", "Al -1.55 -2.72 0.00", "Al -3.13 0.01 0.00"]}}, "notes_on_the_results": {"doubts": ["At the main charge, a state 0.27 eV lower in r²SCAN was set aside, as the other dislocation's bonds had changed in it.", "With the guest replaced by Al again, the dislocation relaxed up to 0.23 eV below the clean cell in r²SCAN. In every method such a fall is taken off the binding of each state whose core has changed in that way, which for the main one is 0.23 eV in r²SCAN, 0.29 eV in HSE06 and 0.58 eV in the dielectric-dependent r²SCAN hybrid. A state that is only about halfway there is unsure by the whole fall, and a level includes any difference between its two charges' falls.", "Atoms over two bonds from the defect moved by up to 0.6 Å, so the core has shifted or been rebuilt, and the value holds for one defect in each 10 Å of line."]}, "run_times": ["r²SCAN relaxation of the host alone in the dipole's cell, with a search for lower electronic states, in our DFT code (680 atoms): 462 s on 16 vCPUs (AMD EPYC).", "a search of a defect's sites and shapes, with the learned potential PET-MAD, 2 runs (672 to 680 atoms): 307 to 359 s each on 16 vCPUs (AMD EPYC).", "r²SCAN relaxation of the defect in the dipole's cell, with a search for lower electronic states, in our DFT code, 32 runs (680 atoms): 23 to 81 s each on one H100.", "relaxations with a learned potential, and not DFT, 11 runs (672 to 680 atoms): 6 to 35 s each on one shared H100.", "r²SCAN relaxation of the host after the guest has left, in the dipole's cell, with a search for lower electronic states, in our DFT code, 6 runs (680 atoms): 23 to 33 s each on one H100.", "HSE06 single point of the defect in the dipole's cell, with a search for lower electronic states, in our DFT code, 6 runs (680 atoms): 40 to 42 s each on one H100.", "HSE06 single point of the host alone in the dipole's cell, with a search for lower electronic states, in our DFT code (680 atoms): 38 s on one H200.", "HSE06 single point of the host after the guest has left, in the dipole's cell, with a search for lower electronic states, in our DFT code (680 atoms): 40 s on one H100.", "r²SCAN relaxation of carriers that the clean core traps, in the dipole's cell, with a search for lower electronic states, in our DFT code, 4 runs (680 atoms): 784 to 5,592 s each on 16 vCPUs (AMD EPYC, Intel Xeon).", "r²SCAN relaxation of the host after the guest has left, in the dipole's cell, with a search for lower electronic states, in our DFT code (680 atoms): 2,333 s on 16 vCPUs (Intel Xeon).", "HSE06 single point of carriers that the clean core traps, in the dipole's cell, with a search for lower electronic states, in our DFT code (680 atoms): 1,411 s on 32 vCPUs (Intel Xeon).", "HSE06 single point of the host after the guest has left, in the dipole's cell, with a search for lower electronic states, in our DFT code (680 atoms): 1,830 s on 32 vCPUs (Intel Xeon).", "dielectric-dependent r²SCAN hybrid single point of the defect in the dipole's cell, with a search for lower electronic states, in our DFT code (680 atoms): 54 s on one H100.", "dielectric-dependent r²SCAN hybrid single point of the host alone in the dipole's cell, with a search for lower electronic states, in our DFT code (680 atoms): 60 s on one H200.", "dielectric-dependent r²SCAN hybrid single point of the host after the guest has left, in the dipole's cell, with a search for lower electronic states, in our DFT code (680 atoms): 57 s on one H100.", "r²SCAN relaxation of the host alone in the perfect supercell, with a search for lower electronic states, in our DFT code (672 atoms): 371 s on 16 vCPUs (AMD EPYC).", "r²SCAN relaxation of the defect in the perfect supercell, with a search for lower electronic states, in our DFT code, 12 runs (672 atoms): 23 to 68 s each on one H100.", "HSE06 single point of the defect in the perfect supercell, with a search for lower electronic states, in our DFT code, 4 runs (672 atoms): 40 to 47 s each on one H100.", "HSE06 single point of the host alone in the perfect supercell, with a search for lower electronic states, in our DFT code (672 atoms): 45 s on one H200.", "dielectric-dependent r²SCAN hybrid single point of the defect in the perfect supercell, with a search for lower electronic states, in our DFT code (672 atoms): 53 s on one H100.", "dielectric-dependent r²SCAN hybrid single point of the host alone in the perfect supercell, with a search for lower electronic states, in our DFT code (672 atoms): 54 s on one H200."]}